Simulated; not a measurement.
{"solid": "TiSi", "about": "A crystal that was tested as a rival to conductors in their atomic layer deposition. It may be unstable, or no solid at these temperatures. It was relaxed from a database's structure, with no shaking. No other forms were searched, so this needn't be the lowest or the usual one.", "method": "Plane-wave PAW DFT, with no Hubbard U or spin–orbit coupling. rev-vdW-DF2 made the structures, and the other functionals are single points on those. Each energy had a search for lower electronic states, and is extrapolated to no smearing. optB88-vdW is close kin to rev-vdW-DF2, so their agreement shows little, and RPBE has no dispersion, which leaves layered and molecular crystals strained or unbound. Every functional's thermal terms come from rev-vdW-DF2's harmonic phonons (by phonopy), at a fixed volume, with no electronic, magnetic or configurational entropy. Melting, sublimation and other changes of phase are ignored.", "lab_check": "Against 26 measured enthalpies of formation of silicides and aluminides, the mean absolute error was 0.032 eV an atom (5.9% of the mean size) in rev-vdW-DF2, 0.046 (8.6%) in r²SCAN+rVV10, 0.049 (9.1%) in optB88-vdW and 0.026 (4.8%) in RPBE. In rev-vdW-DF2, 226 differences between them of over 0.1 eV an atom (0.29 on average) were 15% off, and 100% had the right sign. So rev-vdW-DF2 met our pass mark (0.07 eV an atom and 15%, with differences under 50% off and 85% right in sign). Other solids weren't checked.", "formation_in_eV_an_atom": {"from": "solid Ti and solid Si", "static_energy": {"rev-vdW-DF2": -0.761, "r²SCAN+rVV10": -0.826, "optB88-vdW": -0.696, "RPBE": -0.743}, "agreement_on_that": "The methods agree on the sign, and range over 0.13 eV an atom, or 17% of their mean.", "enthalpy_at_298_K": {"rev-vdW-DF2": -0.759, "r²SCAN+rVV10": -0.824, "optB88-vdW": -0.695, "RPBE": -0.742}, "free_energy_at_200_°C": {"rev-vdW-DF2": -0.736, "r²SCAN+rVV10": -0.801, "optB88-vdW": -0.672, "RPBE": -0.719}, "free_energy_at_300_°C": {"rev-vdW-DF2": -0.731, "r²SCAN+rVV10": -0.796, "optB88-vdW": -0.667, "RPBE": -0.714}, "free_energy_at_400_°C": {"rev-vdW-DF2": -0.726, "r²SCAN+rVV10": -0.791, "optB88-vdW": -0.662, "RPBE": -0.709}}, "in_rev-vdW-DF2": {"space_group": "Pnma (62)", "volume_in_Å³_an_atom": 14.78, "shortest_distances_in_Å": {"Si–Si": 2.406, "Si–Ti": 2.553, "Ti–Ti": 3.195}, "structure": {"cell": {"a_Å": 6.52, "b_Å": 3.632, "c_Å": 4.994, "alpha": 90.0, "beta": 90.0, "gamma": 90.0}, "fractional_positions": "Ti 0.6759 0.2500 0.3714; Ti 0.3241 0.7500 0.6286; Ti 0.8241 0.7500 0.8714; Ti 0.1759 0.2500 0.1286; Si 0.5449 0.2500 0.8532; Si 0.4551 0.7500 0.1468; Si 0.9551 0.7500 0.3532; Si 0.0449 0.2500 0.6468"}, "phonons": {"atoms_in_the_supercell": 32, "highest_in_cm⁻¹_with_no_LO–TO_splitting": 451, "zero_point_energy_in_eV_an_atom": 0.054, "entropy_at_298_K_in_J/K_a_mole_of_formula_units": 40.8}}, "run_times": ["rev-vdW-DF2 relaxation of a crystal (8 atoms): 9 s on 16 vCPUs (AMD EPYC).", "rev-vdW-DF2 single point, with a search for lower electronic states (8 atoms): 19 s on 16 vCPUs (AMD EPYC).", "r²SCAN+rVV10 single point, with a search for lower electronic states (8 atoms): 28 s on 16 vCPUs (AMD EPYC).", "optB88-vdW single point, with a search for lower electronic states (8 atoms): 18 s on 16 vCPUs (AMD EPYC).", "RPBE single point, with a search for lower electronic states (8 atoms): 12 s on 16 vCPUs (AMD EPYC).", "rev-vdW-DF2 forces for phonopy's finite displacements, in the DFT code (32 atoms): 45 s on 16 vCPUs (AMD EPYC)."]}